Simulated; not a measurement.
{"formula": "CdVO3", "space_group": "Pnma", "property": "lattice thermal conductivity", "of": {"temperature_K": 600}, "method": {"name": "the phonons' Boltzmann equation with three-phonon, four-phonon and isotope scattering but none by spins, and wave-like tunnelling between branches, on forces from r²SCAN+U", "program": "The DFT code, phono3py 4.13 and FourPhonon 1.3, with our own scripts for the force constants", "known_error": "In our test of r²SCAN near 300 K on 7 crystals with such strongly damped phonons, it was typically a factor of 1.4 from the measured value, and mostly too low. None of those was a metal or a magnet, or held hydrogen."}, "notes": ["The conductivity is a mean over directions, for the perfect lattice as it is at 0 K, whether or not that survives to this temperature.", "The force constants were fitted to the forces in 70 randomly displaced supercells, with Born charges found by perturbation theory with PBEsol+U, on the crystal as relaxed in that, with a U of 2.4 eV on V.", "The forces are those of the ferromagnetic state that was calculated, at 0 K. Heat that the spins carry is left out, and so is their scattering of phonons. That scattering would lower the lattice's part, above all where the spins are disordered. In our test at 300 K, MnF₂, MnO and MnTe, and NiO and Fe₂O₃ with a U, came out at 0.7 to 1.4 times their measured conductivities, but Cr₂O₃ at 3.4 times.", "The strongest bonds set the cubic forces' share, which says little of a loosely held atom.", "The carriers' medians are weighted by the heat that each mode carries, and that of the free path needn't be the product of the other two. These medians follow whichever modes still carry the heat, so more scattering can raise them.", "The carriers' speed along a direction is only its part that way, and the figures that name no direction are of the mean.", "Branches are counted from the lowest at each wavevector.", "The phonons' mesh has 351 wavevectors, and a listed mode's share of the heat is that of all its equivalent wavevectors together. The modes nearest Γ also stand for the longer waves that the mesh misses, so their shares, and those of the lowest frequencies, depend on the mesh. The four-phonon rates are sampled at random, so the lifetime and share of a mode that is scattered mostly that way can be far off.", "Tunnelling between branches is in the conductivity, and is left out of the shares of the heat and of the medians.", "The heat capacity and the diffusivity too are the vibrations' alone.", "Wavevectors q are in the reciprocal axes of the conventional cell.", "The remaining notes are on the crystal's structure and ground state.", "r²SCAN+U can choose the wrong magnetic order, or give one to a crystal that really has none.", "A U can give moments to a compound with one d electron that really has none, as it does the metal SrVO₃, and VO₂, whose ions really pair."], "caution": "Some of these results are doubtful; see the notes after them.", "structure": {"cell": {"a": 14.31, "b": 3.574, "c": 5.254}, "sites": [["Cd", "4c", 0.1802, 0.25, 0.127], ["V", "4c", 0.4186, 0.25, 0.0807], ["O", "4c", 0.056, 0.25, 0.4556], ["O", "4c", 0.3071, 0.25, 0.8874], ["O", "4c", 0.3889, 0.25, 0.3878]], "relaxed_in": "r²SCAN+U (U = 1 eV on V)", "starting_structure": "a measured one from the Crystallography Open Database"}, "values": {"conductivity_W_per_m_K": 1.9, "conductivity_by_axis_W_per_m_K": {"a": 1.5, "b": 2.9, "c": 1.4}, "isotopically_pure_conductivity_W_per_m_K": 1.9, "conductivity_in_100_nm_grains_W_per_m_K": 1.6, "conductivity_by_axis_within_one_100_nm_grain_W_per_m_K": {"a": 1.2, "b": 2.5, "c": 1.2}, "frequency_below_which_heat_is_carried_in_100_nm_grains_cm-1": {"50%": 65, "90%": 566}, "percent_of_heat_by_the_lowest_three_branches_in_100_nm_grains": 44, "lattice_thermal_diffusivity_mm2_per_s": 0.68, "isochoric_heat_capacity_MJ_per_m3_K": 2.85, "heat_carriers": {"median_free_path_nm": 8.3, "median_speed_km_per_s": 2.3, "median_lifetime_ps": 3.5, "percent_of_heat_capacity_that_carries_half_the_heat": 0.99}, "heat_carriers_along_the_best_direction": {"median_speed_km_per_s": 1.9, "median_lifetime_ps": 1.6, "percent_of_heat_capacity_that_carries_half_the_heat": 2.0}, "heat_carriers_along_the_worst_direction": {"median_speed_km_per_s": 1.5, "median_lifetime_ps": 4.1, "percent_of_heat_capacity_that_carries_half_the_heat": 0.46}, "frequency_below_which_heat_is_carried_cm-1": {"50%": 52, "90%": 536}, "percent_of_heat_by_frequency_cm-1": {"0 to 100": 69, "100 to 200": 10, "200 to 300": 3, "300 to 400": 4, "400 to 500": 2, "500 to 600": 5, "600 to 700": 3, "over 700": 4}, "percent_of_heat_by_branch": {"1": 17, "2": 25, "3": 11, "4": 5, "5": 6, "6": 2, "7 to 60": 34}, "modes_that_carry_the_most_heat": [{"branch": 2, "at": "q = (1/3, 0, 0)", "equivalent_wavevectors": 2, "frequency_cm-1": 21, "speed_km_per_s": 2.6, "lifetime_ps": 56, "percent_of_heat": 4.7}, {"branch": 2, "at": "q = (0, 1/13, 0)", "equivalent_wavevectors": 2, "frequency_cm-1": 21, "speed_km_per_s": 3.0, "lifetime_ps": 49, "percent_of_heat": 4.7}, {"branch": 3, "at": "q = (0, 1/13, 0)", "equivalent_wavevectors": 2, "frequency_cm-1": 42, "speed_km_per_s": 5.4, "lifetime_ps": 9.6, "percent_of_heat": 2.9}, {"branch": 1, "at": "q = (1/3, 0, 1/9)", "equivalent_wavevectors": 4, "frequency_cm-1": 24, "speed_km_per_s": 2.2, "lifetime_ps": 29, "percent_of_heat": 2.7}, {"branch": 2, "at": "q = (1/3, 1/13, 1/9)", "equivalent_wavevectors": 8, "frequency_cm-1": 31, "speed_km_per_s": 2.7, "lifetime_ps": 9.5, "percent_of_heat": 2.2}, {"branch": 1, "at": "q = (1/3, 1/13, 0)", "equivalent_wavevectors": 4, "frequency_cm-1": 24, "speed_km_per_s": 2.3, "lifetime_ps": 22, "percent_of_heat": 2.2}, {"branch": 2, "at": "q = (0, 1/13, 1/9)", "equivalent_wavevectors": 4, "frequency_cm-1": 27, "speed_km_per_s": 2.7, "lifetime_ps": 16, "percent_of_heat": 2.1}, {"branch": 2, "at": "q = (0, 0, 1/9)", "equivalent_wavevectors": 2, "frequency_cm-1": 18, "speed_km_per_s": 2.5, "lifetime_ps": 30, "percent_of_heat": 2.0}], "heat_capacity_weighted_anharmonic_linewidth_percent_of_frequency": 5.9, "cubic_forces_at_classical_thermal_displacements_percent_of_harmonic": 23, "four_phonon_percent_of_heat_carrying_phonons_scattering": 19, "tunnelling_percent_of_conductivity": 21}, "ground_state": {"method": "r²SCAN+U", "program": "dft", "energy_above_hull_meV_per_atom": 0, "magnetic_order": "ferromagnetic"}, "notes_on_the_results": {"notes": ["The conductivity would be 22% higher without four-phonon scattering, and 1% lower in the relaxation-time approximation.", "Our own correction for the longest sound waves, which phono3py's mesh samples poorly, gives 11% of the conductivity.", "The grains' walls are taken to scatter every phonon. The conductivity in grains includes 0.40 W/(m K) of tunnelling, which was calculated again with the walls' scattering added to the modes' widths. The values by axis within one grain include tunnelling.", "Tunnelling isn't calculated again for the mean values without four-phonon scattering and with one isotope of each element, but is held at 0.40 W/(m K).", "By the fitted force constants, the lowest optical mode at Γ is 48 cm⁻¹, moving the atoms mostly along b, with 56% of its kinetic energy on Cd, 23% on V and 20% on O; and the lowest mode of the waves that double the cell, at q = (1/2, 0, 0), is 29 cm⁻¹, moving the atoms mostly along c, with 56% of its kinetic energy on Cd, 22% on V and 22% on O. Under 40 cm⁻¹ the fit can be off by tens of cm⁻¹, and can hide a weak instability. A mode can be low because its atoms are heavy, so these shares needn't show which atom is held most loosely.", "At 600 K its phonons are strongly damped. Heat then also shifts their frequencies, which is left out, and can change the value by a third or more.", "A separate calculation of its harmonic spectrum, by frozen waves, found no imaginary mode at its own wavevectors."]}, "run_times": {"this_property": ["Drawing of randomly displaced supercells: 2 s on 4 vCPUs (AMD EPYC).", "r²SCAN+U single point, 74 runs (spin-polarised): from 36 s (60 atoms, 12 k-points) to 2.2 min (100 atoms, 12 k-points) on 16 vCPUs (AMD EPYC), summing to 90 min.", "PBEsol+U single point, 5 runs (20 atoms, spin-polarised): from 8 s (24 k-points, light settings) to 27 s (140 k-points) on 4 vCPUs (AMD EPYC), summing to 65 s.", "PBEsol+U search for the lowest filling of the orbitals, 2 runs (20 atoms, 12 k-points, spin-polarised, light settings): 7 to 9 s each on 4 vCPUs (AMD EPYC).", "PBEsol+U relaxation (20 atoms, 40 k-points, spin-polarised, 7 steps): 17 s on 16 vCPUs (AMD EPYC).", "PBEsol+U single point with band energies, 2 runs (20 atoms, 140 k-points, spin-polarised): 11 s (bands at 9 k-points) and 21 s (bands at 53 k-points) on 16 vCPUs (AMD EPYC).", "PBEsol+U DFPT permittivity and Born charges with their ground state (20 atoms, 100 k-points, further k-points of its own for the field's response, spin-polarised): 1.7 min on 16 vCPUs (AMD EPYC).", "phono3py and FourPhonon, phonon Boltzmann transport with three-phonon scattering and randomly sampled four-phonon processes, after a fit of force constants to given forces (20 atoms, 351 three-phonon q-points): 10 min on 16 vCPUs (AMD EPYC).", "Together these used 27 vCPU-hours."]}}